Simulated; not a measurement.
{"formula": "Ba3In2O5Se", "space_group": "P4/mmm", "property": "band gap", "method": {"name": "HSE06, without phonons or spin–orbit coupling, but for the values that name the coupling", "program": "dft", "known_error": "In our tests on 150 semiconductors to which it gave 1 to 4 eV, HSE06 missed the measured gap by 0.3 eV on average, and was up to about 1 eV too narrow in ionic ones."}, "notes": ["The change that spin–orbit coupling makes to the gap is from HSE06 made self-consistent with it.", "In our tests on 16 gaps under 4 eV, HSE06 with the coupling was 0.2 eV narrower than measured on average, and it can be 1 eV narrower in an ionic crystal."], "structure": {"cell": {"a": 4.224, "c": 11.701}, "sites": [["Ba", "1a", 0, 0, 0], ["Ba", "2g", 0, 0, 0.3453], ["In", "2h", 0.5, 0.5, 0.1772], ["O", "1c", 0.5, 0.5, 0], ["O", "4i", 0, 0.5, 0.2004], ["Se", "1d", 0.5, 0.5, 0.5]], "relaxed_in": "r²SCAN", "starting_structure": "a calculated one, made by putting other elements into a structure from the Materials Project or the Crystallography Open Database and relaxing it with the learned potential PET-OMat"}, "values": {"band_gap_eV": 1.47, "gap_type": "direct", "valence_top_at": "Γ", "conduction_bottom_at": "Γ", "least_direct_gap_eV": 1.47, "band_gap_with_spin_orbit_eV": 1.32, "least_direct_gap_with_spin_orbit_eV": 1.32}, "ground_state": {"method": "r²SCAN", "program": "dft", "energy_above_hull_meV_per_atom": 0, "band_gap_eV": 0.93, "magnetic_order": "none"}, "run_times": {"this_property": ["HSE06 single point with band energies, 2 runs (11 atoms): 28 s (72 k-points, bands at 2 k-points) and 39 s (147 k-points, bands at 3 k-points) on 16 vCPUs (AMD EPYC).", "r²SCAN+SOC single point with band energies (11 atoms, 72 k-points, with a search for the band edges over many further k-points): 21 s on 16 vCPUs (AMD EPYC).", "HSE06+SOC single point (11 atoms, 72 k-points): 91 s on 16 vCPUs (AMD EPYC).", "Together these used 48 vCPU-minutes."]}}